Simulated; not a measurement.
{"series": "Core levels of the products of the adsorption of SiMe3Cl on bare oxides", "what_changes": "the oxide", "about": "These values are gathered from the members' own records, and the series may have further members that aren't given here. A pair of members is compared in the methods that have both. The methods disagree on it if two put it in opposite orders, each by more than any stated margin, and it's otherwise too close to tell if one is within that margin. Signs are counted likewise. A percentage is null where the mean size is within the margin. Agreement between methods doesn't show that they're right.", "quantities": [{"quantity": "Si 2p3/2 binding energy from the clean face's vacuum level, in eV", "methods_and_checks": ["Plane-wave PAW DFT in VASP 6.6.1, as the difference of total energies with and without a core hole, corrected on a surface for the hole's periodic images. Each functional takes the same structure, which r²SCAN+rVV10 in our DFT code relaxed, mostly from a learned potential's proposal. Each element's binding energies are tied to one measured line, so the functionals' agreement on their size shows little, and it's their changes between members that test them. The runs have a frozen core, and on our test molecules r²SCAN's 2p shifts of Al, Si, P and S were on average 6 to 7% larger than all-electron PySCF's, by up to 0.6 eV, and some metals' were off by as large a share or more. A small shift whose initial- and final-state parts nearly cancel can be off by a larger one. A member with unlike atoms of an element gives the sort that its note names. Unless the quantity names an element, that atom can be of another element from one member to the next, as the one that binds comes first. Outside metals each face has its own zero, its vacuum level, so a change of binding energy between faces includes that of their potentials, and spectra wouldn't show it as it stands. Members can differ in their site and coverage, and their own records have the known errors."], "members": [{"member": "bare MgO(100)", "note": "2p3/2 of Si in C3H9Si, bonded to 3 C, and to O of the surface; its sort is unchecked against measurements", "r²SCAN": 105.55, "HSE06": 105.52, "PBEsol": 105.51}, {"member": "bare anatase TiO₂(101)", "note": "2p3/2 of Si in C3H9Si, bonded to 3 C, and to O of the surface; its sort is unchecked against measurements", "r²SCAN": 106.28, "HSE06": 106.35, "PBEsol": 106.21}, {"member": "bare Cu₂O(111)", "note": "2p3/2 of Si in C3H9Si, bonded to 3 C, and to O of the surface; its own record has a doubt; its sort is unchecked against measurements", "r²SCAN": 106.29, "HSE06": 106.34, "PBEsol": 106.23}, {"member": "bare wurtzite ZnO(10-10)", "note": "2p3/2 of Si in C3H9Si, bonded to 3 C, and to O of the surface; its sort is unchecked against measurements", "r²SCAN": 106.12, "HSE06": 106.17, "PBEsol": 106.03}, {"member": "bare β-Ga₂O₃(010)", "note": "2p3/2 of Si in C3H9Si, bonded to 3 C, and to O of the surface; its sort is unchecked against measurements", "r²SCAN": 106.85, "HSE06": 106.88, "PBEsol": 106.76}, {"member": "bare bixbyite Y₂O₃(111)", "note": "2p3/2 of Si in C3H9Si, bonded to 3 C, and to O of the surface; its sort is unchecked against measurements", "r²SCAN": 105.71, "HSE06": 105.74, "PBEsol": 105.66}, {"member": "bare monoclinic ZrO₂(-111)", "note": "2p3/2 of Si in C3H9Si, bonded to 3 C, and to O of the surface; its sort is unchecked against measurements", "r²SCAN": 105.87, "HSE06": 105.92, "PBEsol": 105.82}, {"member": "bare bixbyite In₂O₃(111)", "note": "2p3/2 of Si in C3H9Si, bonded to 3 C, and to O of the surface; its sort is unchecked against measurements", "r²SCAN": 105.49, "HSE06": 105.5, "PBEsol": 105.47}, {"member": "bare rutile SnO₂(110)", "note": "2p3/2 of Si in C3H9Si, bonded to 3 C, and to O of the surface; its sort is unchecked against measurements", "r²SCAN": 106.65, "HSE06": 106.73, "PBEsol": 106.5}, {"member": "bare hexagonal La₂O₃(0001)", "note": "2p3/2 of Si in C3H9Si, bonded to 3 C, and to O of the surface; its own record has a doubt; its sort is unchecked against measurements. Its energy was slow to settle, as La₂O₃'s is without a hole too.", "r²SCAN": 105.5, "HSE06": 105.56, "PBEsol": 105.42}], "agreement": {"margin": 0.1, "all methods": {"on_each_member's_sign": {"agree": 10, "disagree": 0}, "on_each_pair's_order": {"agree": 41, "disagree": 0, "too_close_to_tell": 4}}, "HSE06 against r²SCAN": {"on_each_member's_sign": {"agree": 10, "disagree": 0}, "on_each_pair's_order": {"agree": 41, "disagree": 0, "too_close_to_tell": 4}, "mean_difference": 0.04, "mean_absolute_difference_as_percent_of_the_mean_size": 0.0, "mean_absolute_difference_in_changes_between_members_as_percent_of_their_mean_size": 6.2}, "PBEsol against r²SCAN": {"on_each_member's_sign": {"agree": 10, "disagree": 0}, "on_each_pair's_order": {"agree": 41, "disagree": 0, "too_close_to_tell": 4}, "mean_difference": -0.07, "mean_absolute_difference_as_percent_of_the_mean_size": 0.1, "mean_absolute_difference_in_changes_between_members_as_percent_of_their_mean_size": 7.0}}}, {"quantity": "shift from free SiMe3Cl's Si bonded to 3 C and Cl, in eV", "methods_and_checks": ["Plane-wave PAW DFT in VASP 6.6.1, as the difference of total energies with and without a core hole, corrected on a surface for the hole's periodic images. Each functional takes the same structure, which r²SCAN+rVV10 in our DFT code relaxed, mostly from a learned potential's proposal. Each element's binding energies are tied to one measured line, so the functionals' agreement on their size shows little, and it's their changes between members that test them. The runs have a frozen core, and on our test molecules r²SCAN's 2p shifts of Al, Si, P and S were on average 6 to 7% larger than all-electron PySCF's, by up to 0.6 eV, and some metals' were off by as large a share or more. A small shift whose initial- and final-state parts nearly cancel can be off by a larger one. A member with unlike atoms of an element gives the sort that its note names. Unless the quantity names an element, that atom can be of another element from one member to the next, as the one that binds comes first. Outside metals each face has its own zero, its vacuum level, so a change of binding energy between faces includes that of their potentials, and spectra wouldn't show it as it stands. Members can differ in their site and coverage, and their own records have the known errors."], "members": [{"member": "bare MgO(100)", "note": "2p3/2 of Si in C3H9Si, bonded to 3 C, and to O of the surface; counted from free SiMe3Cl's Si bonded to 3 C and Cl; its sort is unchecked against measurements", "r²SCAN": -1.36, "HSE06": -1.42, "PBEsol": -1.38}, {"member": "bare anatase TiO₂(101)", "note": "2p3/2 of Si in C3H9Si, bonded to 3 C, and to O of the surface; counted from free SiMe3Cl's Si bonded to 3 C and Cl; its sort is unchecked against measurements", "r²SCAN": -0.64, "HSE06": -0.6, "PBEsol": -0.69}, {"member": "bare Cu₂O(111)", "note": "2p3/2 of Si in C3H9Si, bonded to 3 C, and to O of the surface; counted from free SiMe3Cl's Si bonded to 3 C and Cl; its own record has a doubt; its sort is unchecked against measurements", "r²SCAN": -0.62, "HSE06": -0.61, "PBEsol": -0.67}, {"member": "bare wurtzite ZnO(10-10)", "note": "2p3/2 of Si in C3H9Si, bonded to 3 C, and to O of the surface; counted from free SiMe3Cl's Si bonded to 3 C and Cl; its sort is unchecked against measurements", "r²SCAN": -0.79, "HSE06": -0.78, "PBEsol": -0.87}, {"member": "bare β-Ga₂O₃(010)", "note": "2p3/2 of Si in C3H9Si, bonded to 3 C, and to O of the surface; counted from free SiMe3Cl's Si bonded to 3 C and Cl; its sort is unchecked against measurements", "r²SCAN": -0.07, "HSE06": -0.07, "PBEsol": -0.14}, {"member": "bare bixbyite Y₂O₃(111)", "note": "2p3/2 of Si in C3H9Si, bonded to 3 C, and to O of the surface; counted from free SiMe3Cl's Si bonded to 3 C and Cl; its sort is unchecked against measurements", "r²SCAN": -1.21, "HSE06": -1.21, "PBEsol": -1.23}, {"member": "bare monoclinic ZrO₂(-111)", "note": "2p3/2 of Si in C3H9Si, bonded to 3 C, and to O of the surface; counted from free SiMe3Cl's Si bonded to 3 C and Cl; its sort is unchecked against measurements", "r²SCAN": -1.04, "HSE06": -1.02, "PBEsol": -1.07}, {"member": "bare bixbyite In₂O₃(111)", "note": "2p3/2 of Si in C3H9Si, bonded to 3 C, and to O of the surface; counted from free SiMe3Cl's Si bonded to 3 C and Cl; its sort is unchecked against measurements", "r²SCAN": -1.42, "HSE06": -1.45, "PBEsol": -1.42}, {"member": "bare rutile SnO₂(110)", "note": "2p3/2 of Si in C3H9Si, bonded to 3 C, and to O of the surface; counted from free SiMe3Cl's Si bonded to 3 C and Cl; its sort is unchecked against measurements", "r²SCAN": -0.26, "PBEsol": -0.39}, {"member": "bare hexagonal La₂O₃(0001)", "note": "2p3/2 of Si in C3H9Si, bonded to 3 C, and to O of the surface; counted from free SiMe3Cl's Si bonded to 3 C and Cl; its own record has a doubt; its sort is unchecked against measurements. Its energy was slow to settle, as La₂O₃'s is without a hole too.", "r²SCAN": -1.42, "HSE06": -1.39, "PBEsol": -1.47}]}, {"quantity": "Cl 2p3/2 binding energy from the clean face's vacuum level, in eV", "methods_and_checks": ["Plane-wave PAW DFT in VASP 6.6.1, as the difference of total energies with and without a core hole, corrected on a surface for the hole's periodic images. Each functional takes the same structure, which r²SCAN+rVV10 in our DFT code relaxed, mostly from a learned potential's proposal. Each element's binding energies are tied to one measured line, so the functionals' agreement on their size shows little, and it's their changes between members that test them. The runs have a frozen core, and on our test molecules r²SCAN's 2p shifts of Al, Si, P and S were on average 6 to 7% larger than all-electron PySCF's, by up to 0.6 eV, and some metals' were off by as large a share or more. A small shift whose initial- and final-state parts nearly cancel can be off by a larger one. A member with unlike atoms of an element gives the sort that its note names. Unless the quantity names an element, that atom can be of another element from one member to the next, as the one that binds comes first. Outside metals each face has its own zero, its vacuum level, so a change of binding energy between faces includes that of their potentials, and spectra wouldn't show it as it stands. Members can differ in their site and coverage, and their own records have the known errors."], "members": [{"member": "bare MgO(100)", "note": "2p3/2 of Cl, bonded to Mg of the surface; its sort is unchecked against measurements", "r²SCAN": 201.14, "HSE06": 201.05, "PBEsol": 201.26}, {"member": "bare anatase TiO₂(101)", "note": "2p3/2 of Cl, bonded to Ti of the surface; its sort is unchecked against measurements", "r²SCAN": 203.17, "HSE06": 203.2, "PBEsol": 203.22}, {"member": "bare Cu₂O(111)", "note": "2p3/2 of Cl, bonded to Cu of the surface; its own record has a doubt; its sort is unchecked against measurements", "r²SCAN": 203.12, "HSE06": 203.05, "PBEsol": 203.2}, {"member": "bare wurtzite ZnO(10-10)", "note": "2p3/2 of Cl, bonded to 2 Zn of the surface; its sort is unchecked against measurements", "r²SCAN": 203.73, "HSE06": 203.7, "PBEsol": 203.76}, {"member": "bare β-Ga₂O₃(010)", "note": "2p3/2 of Cl, bonded to 2 Ga of the surface; its sort is unchecked against measurements", "r²SCAN": 205.37, "HSE06": 205.37, "PBEsol": 205.35}, {"member": "bare bixbyite Y₂O₃(111)", "note": "2p3/2 of Cl, bonded to 3 Y of the surface; its sort is unchecked against measurements", "r²SCAN": 203.21, "HSE06": 203.19, "PBEsol": 203.25}, {"member": "bare monoclinic ZrO₂(-111)", "note": "2p3/2 of Cl, bonded to 2 Zr of the surface; its sort is unchecked against measurements", "r²SCAN": 203.14, "HSE06": 203.15, "PBEsol": 203.22}, {"member": "bare bixbyite In₂O₃(111)", "note": "2p3/2 of Cl, bonded to 2 In of the surface; its sort is unchecked against measurements", "r²SCAN": 203.52, "HSE06": 203.49, "PBEsol": 203.54}, {"member": "bare rutile SnO₂(110)", "note": "2p3/2 of Cl, bonded to Sn of the surface; its sort is unchecked against measurements", "r²SCAN": 204.27, "HSE06": 204.34, "PBEsol": 204.17}, {"member": "bare hexagonal La₂O₃(0001)", "note": "2p3/2 of Cl, bonded to 3 La of the surface; its own record has a doubt; its sort is unchecked against measurements. Its energy was slow to settle, as La₂O₃'s is without a hole too.", "r²SCAN": 202.37, "HSE06": 202.37, "PBEsol": 202.44}], "agreement": {"margin": 0.1, "all methods": {"on_each_member's_sign": {"agree": 10, "disagree": 0}, "on_each_pair's_order": {"agree": 39, "disagree": 0, "too_close_to_tell": 6}}, "HSE06 against r²SCAN": {"on_each_member's_sign": {"agree": 10, "disagree": 0}, "on_each_pair's_order": {"agree": 39, "disagree": 0, "too_close_to_tell": 6}, "mean_difference": -0.013, "mean_absolute_difference_as_percent_of_the_mean_size": 0.0, "mean_absolute_difference_in_changes_between_members_as_percent_of_their_mean_size": 4.4}, "PBEsol against r²SCAN": {"on_each_member's_sign": {"agree": 10, "disagree": 0}, "on_each_pair's_order": {"agree": 39, "disagree": 0, "too_close_to_tell": 6}, "mean_difference": 0.037, "mean_absolute_difference_as_percent_of_the_mean_size": 0.0, "mean_absolute_difference_in_changes_between_members_as_percent_of_their_mean_size": 5.6}}}, {"quantity": "shift from free SiMe3Cl's Cl bonded to Si, in eV", "methods_and_checks": ["Plane-wave PAW DFT in VASP 6.6.1, as the difference of total energies with and without a core hole, corrected on a surface for the hole's periodic images. Each functional takes the same structure, which r²SCAN+rVV10 in our DFT code relaxed, mostly from a learned potential's proposal. Each element's binding energies are tied to one measured line, so the functionals' agreement on their size shows little, and it's their changes between members that test them. The runs have a frozen core, and on our test molecules r²SCAN's 2p shifts of Al, Si, P and S were on average 6 to 7% larger than all-electron PySCF's, by up to 0.6 eV, and some metals' were off by as large a share or more. A small shift whose initial- and final-state parts nearly cancel can be off by a larger one. A member with unlike atoms of an element gives the sort that its note names. Unless the quantity names an element, that atom can be of another element from one member to the next, as the one that binds comes first. Outside metals each face has its own zero, its vacuum level, so a change of binding energy between faces includes that of their potentials, and spectra wouldn't show it as it stands. Members can differ in their site and coverage, and their own records have the known errors."], "members": [{"member": "bare MgO(100)", "note": "2p3/2 of Cl, bonded to Mg of the surface; counted from free SiMe3Cl's Cl bonded to Si; its sort is unchecked against measurements", "r²SCAN": -4.18, "HSE06": -4.25, "PBEsol": -4.06}, {"member": "bare anatase TiO₂(101)", "note": "2p3/2 of Cl, bonded to Ti of the surface; counted from free SiMe3Cl's Cl bonded to Si; its sort is unchecked against measurements", "r²SCAN": -2.15, "HSE06": -2.1, "PBEsol": -2.1}, {"member": "bare Cu₂O(111)", "note": "2p3/2 of Cl, bonded to Cu of the surface; counted from free SiMe3Cl's Cl bonded to Si; its own record has a doubt; its sort is unchecked against measurements", "r²SCAN": -2.2, "HSE06": -2.25, "PBEsol": -2.12}, {"member": "bare wurtzite ZnO(10-10)", "note": "2p3/2 of Cl, bonded to 2 Zn of the surface; counted from free SiMe3Cl's Cl bonded to Si; its sort is unchecked against measurements", "r²SCAN": -1.6, "HSE06": -1.6, "PBEsol": -1.56}, {"member": "bare β-Ga₂O₃(010)", "note": "2p3/2 of Cl, bonded to 2 Ga of the surface; counted from free SiMe3Cl's Cl bonded to Si; its sort is unchecked against measurements", "r²SCAN": 0.04, "HSE06": 0.07, "PBEsol": 0.03}, {"member": "bare bixbyite Y₂O₃(111)", "note": "2p3/2 of Cl, bonded to 3 Y of the surface; counted from free SiMe3Cl's Cl bonded to Si; its sort is unchecked against measurements", "r²SCAN": -2.11, "HSE06": -2.11, "PBEsol": -2.07}, {"member": "bare monoclinic ZrO₂(-111)", "note": "2p3/2 of Cl, bonded to 2 Zr of the surface; counted from free SiMe3Cl's Cl bonded to Si; its sort is unchecked against measurements", "r²SCAN": -2.18, "HSE06": -2.15, "PBEsol": -2.11}, {"member": "bare bixbyite In₂O₃(111)", "note": "2p3/2 of Cl, bonded to 2 In of the surface; counted from free SiMe3Cl's Cl bonded to Si; its sort is unchecked against measurements", "r²SCAN": -1.8, "HSE06": -1.81, "PBEsol": -1.78}, {"member": "bare rutile SnO₂(110)", "note": "2p3/2 of Cl, bonded to Sn of the surface; counted from free SiMe3Cl's Cl bonded to Si; its sort is unchecked against measurements", "r²SCAN": -1.05, "HSE06": -0.96, "PBEsol": -1.15}, {"member": "bare hexagonal La₂O₃(0001)", "note": "2p3/2 of Cl, bonded to 3 La of the surface; counted from free SiMe3Cl's Cl bonded to Si; its own record has a doubt; its sort is unchecked against measurements. Its energy was slow to settle, as La₂O₃'s is without a hole too.", "r²SCAN": -2.96, "HSE06": -2.93, "PBEsol": -2.89}], "agreement": {"margin": 0.1, "all methods": {"on_each_member's_sign": {"agree": 9, "disagree": 0, "too_close_to_tell": 1}, "on_each_pair's_order": {"agree": 39, "disagree": 0, "too_close_to_tell": 6}}, "HSE06 against r²SCAN": {"on_each_member's_sign": {"agree": 9, "disagree": 0, "too_close_to_tell": 1}, "on_each_pair's_order": {"agree": 39, "disagree": 0, "too_close_to_tell": 6}, "mean_difference": 0.01, "mean_absolute_difference_as_percent_of_the_mean_size": 1.8, "mean_absolute_difference_in_changes_between_members_as_percent_of_their_mean_size": 4.4}, "PBEsol against r²SCAN": {"on_each_member's_sign": {"agree": 9, "disagree": 0, "too_close_to_tell": 1}, "on_each_pair's_order": {"agree": 39, "disagree": 0, "too_close_to_tell": 6}, "mean_difference": 0.038, "mean_absolute_difference_as_percent_of_the_mean_size": 3.0, "mean_absolute_difference_in_changes_between_members_as_percent_of_their_mean_size": 5.3}}}, {"quantity": "C 1s binding energy from the clean face's vacuum level, in eV", "methods_and_checks": ["Plane-wave PAW DFT in VASP 6.6.1, as the difference of total energies with and without a core hole, corrected on a surface for the hole's periodic images. Each functional takes the same structure, which r²SCAN+rVV10 in our DFT code relaxed, mostly from a learned potential's proposal. Each element's binding energies are tied to one measured line, so the functionals' agreement on their size shows little, and it's their changes between members that test them. The runs have a frozen core, and on our test molecules r²SCAN's 2p shifts of Al, Si, P and S were on average 6 to 7% larger than all-electron PySCF's, by up to 0.6 eV, and some metals' were off by as large a share or more. A small shift whose initial- and final-state parts nearly cancel can be off by a larger one. A member with unlike atoms of an element gives the sort that its note names. Unless the quantity names an element, that atom can be of another element from one member to the next, as the one that binds comes first. Outside metals each face has its own zero, its vacuum level, so a change of binding energy between faces includes that of their potentials, and spectra wouldn't show it as it stands. Members can differ in their site and coverage, and their own records have the known errors."], "members": [{"member": "bare MgO(100)", "note": "1s of C in C3H9Si, bonded to 3 H and Si; its sort is unchecked against measurements", "r²SCAN": 288.69, "HSE06": 288.67, "PBEsol": 288.72}, {"member": "bare anatase TiO₂(101)", "note": "1s of C in C3H9Si, bonded to 3 H and Si; its sort is unchecked against measurements", "r²SCAN": 289.31, "HSE06": 289.37, "PBEsol": 289.32}, {"member": "bare Cu₂O(111)", "note": "1s of C in C3H9Si, bonded to 3 H and Si, and to Cu of the surface; its own record has a doubt; its sort is unchecked against measurements", "r²SCAN": 289.7, "HSE06": 289.81, "PBEsol": 289.68}, {"member": "bare wurtzite ZnO(10-10)", "note": "1s of C in C3H9Si, bonded to 3 H and Si; the mean of 2 at 289.12 and 1 at 289.41 in r²SCAN; its sort is unchecked against measurements", "r²SCAN": 289.22, "HSE06": 289.28, "PBEsol": 289.18}, {"member": "bare β-Ga₂O₃(010)", "note": "1s of C in C3H9Si, bonded to 3 H and Si; its sort is unchecked against measurements", "r²SCAN": 289.81, "HSE06": 289.86, "PBEsol": 289.82}, {"member": "bare bixbyite Y₂O₃(111)", "note": "1s of C in C3H9Si, bonded to 3 H and Si, and to Y of the surface; its sort is unchecked against measurements", "r²SCAN": 289.62, "HSE06": 289.68, "PBEsol": 289.61}, {"member": "bare monoclinic ZrO₂(-111)", "note": "1s of C in C3H9Si, bonded to 3 H and Si; its sort is unchecked against measurements", "r²SCAN": 289.38, "HSE06": 289.43, "PBEsol": 289.39}, {"member": "bare bixbyite In₂O₃(111)", "note": "1s of C in C3H9Si, bonded to 3 H and Si; its sort is unchecked against measurements", "r²SCAN": 288.74, "HSE06": 288.75, "PBEsol": 288.79}, {"member": "bare rutile SnO₂(110)", "note": "1s of C in C3H9Si, bonded to 3 H and Si; the mean of 2 at 289.47 and 1 at 290.12 in r²SCAN; its sort is unchecked against measurements", "r²SCAN": 289.69, "HSE06": 289.78, "PBEsol": 289.62}, {"member": "bare hexagonal La₂O₃(0001)", "note": "1s of C in C3H9Si, bonded to 3 H and Si; its own record has a doubt; its sort is unchecked against measurements. Its energy was slow to settle, as La₂O₃'s is without a hole too.", "r²SCAN": 288.98, "HSE06": 289.04, "PBEsol": 288.97}], "agreement": {"margin": 0.1, "all methods": {"on_each_member's_sign": {"agree": 10, "disagree": 0}, "on_each_pair's_order": {"agree": 37, "disagree": 0, "too_close_to_tell": 8}}, "HSE06 against r²SCAN": {"on_each_member's_sign": {"agree": 10, "disagree": 0}, "on_each_pair's_order": {"agree": 37, "disagree": 0, "too_close_to_tell": 8}, "mean_difference": 0.053, "mean_absolute_difference_as_percent_of_the_mean_size": 0.0, "mean_absolute_difference_in_changes_between_members_as_percent_of_their_mean_size": 8.4}, "PBEsol against r²SCAN": {"on_each_member's_sign": {"agree": 10, "disagree": 0}, "on_each_pair's_order": {"agree": 39, "disagree": 0, "too_close_to_tell": 6}, "mean_difference": -0.004, "mean_absolute_difference_as_percent_of_the_mean_size": 0.0, "mean_absolute_difference_in_changes_between_members_as_percent_of_their_mean_size": 8.3}}}, {"quantity": "shift from free SiMe3Cl's C bonded to 3 H and Si, in eV", "methods_and_checks": ["Plane-wave PAW DFT in VASP 6.6.1, as the difference of total energies with and without a core hole, corrected on a surface for the hole's periodic images. Each functional takes the same structure, which r²SCAN+rVV10 in our DFT code relaxed, mostly from a learned potential's proposal. Each element's binding energies are tied to one measured line, so the functionals' agreement on their size shows little, and it's their changes between members that test them. The runs have a frozen core, and on our test molecules r²SCAN's 2p shifts of Al, Si, P and S were on average 6 to 7% larger than all-electron PySCF's, by up to 0.6 eV, and some metals' were off by as large a share or more. A small shift whose initial- and final-state parts nearly cancel can be off by a larger one. A member with unlike atoms of an element gives the sort that its note names. Unless the quantity names an element, that atom can be of another element from one member to the next, as the one that binds comes first. Outside metals each face has its own zero, its vacuum level, so a change of binding energy between faces includes that of their potentials, and spectra wouldn't show it as it stands. Members can differ in their site and coverage, and their own records have the known errors."], "members": [{"member": "bare MgO(100)", "note": "1s of C in C3H9Si, bonded to 3 H and Si; counted from free SiMe3Cl's C bonded to 3 H and Si; its sort is unchecked against measurements", "r²SCAN": -1.45, "HSE06": -1.49, "PBEsol": -1.48}, {"member": "bare anatase TiO₂(101)", "note": "1s of C in C3H9Si, bonded to 3 H and Si; counted from free SiMe3Cl's C bonded to 3 H and Si; its sort is unchecked against measurements", "r²SCAN": -0.84, "HSE06": -0.8, "PBEsol": -0.87}, {"member": "bare Cu₂O(111)", "note": "1s of C in C3H9Si, bonded to 3 H and Si, and to Cu of the surface; counted from free SiMe3Cl's C bonded to 3 H and Si; its own record has a doubt; its sort is unchecked against measurements", "r²SCAN": -0.45, "HSE06": -0.35, "PBEsol": -0.52}, {"member": "bare wurtzite ZnO(10-10)", "note": "1s of C in C3H9Si, bonded to 3 H and Si; the mean of 2 at -1.02 and 1 at -0.74 in r²SCAN; counted from free SiMe3Cl's C bonded to 3 H and Si; its sort is unchecked against measurements", "r²SCAN": -0.93, "HSE06": -0.89, "PBEsol": -1.01}, {"member": "bare β-Ga₂O₃(010)", "note": "1s of C in C3H9Si, bonded to 3 H and Si; counted from free SiMe3Cl's C bonded to 3 H and Si; its sort is unchecked against measurements", "r²SCAN": -0.33, "HSE06": -0.31, "PBEsol": -0.38}, {"member": "bare bixbyite Y₂O₃(111)", "note": "1s of C in C3H9Si, bonded to 3 H and Si, and to Y of the surface; counted from free SiMe3Cl's C bonded to 3 H and Si; its sort is unchecked against measurements", "r²SCAN": -0.52, "HSE06": -0.49, "PBEsol": -0.59}, {"member": "bare monoclinic ZrO₂(-111)", "note": "1s of C in C3H9Si, bonded to 3 H and Si; counted from free SiMe3Cl's C bonded to 3 H and Si; its sort is unchecked against measurements", "r²SCAN": -0.77, "HSE06": -0.74, "PBEsol": -0.81}, {"member": "bare bixbyite In₂O₃(111)", "note": "1s of C in C3H9Si, bonded to 3 H and Si; counted from free SiMe3Cl's C bonded to 3 H and Si; its sort is unchecked against measurements", "r²SCAN": -1.4, "HSE06": -1.42, "PBEsol": -1.4}, {"member": "bare rutile SnO₂(110)", "note": "1s of C in C3H9Si, bonded to 3 H and Si; the mean of 2 at -0.67 and 1 at -0.03 in r²SCAN; counted from free SiMe3Cl's C bonded to 3 H and Si; its sort is unchecked against measurements", "r²SCAN": -0.46, "HSE06": -0.39, "PBEsol": -0.58}, {"member": "bare hexagonal La₂O₃(0001)", "note": "1s of C in C3H9Si, bonded to 3 H and Si; counted from free SiMe3Cl's C bonded to 3 H and Si; its own record has a doubt; its sort is unchecked against measurements. Its energy was slow to settle, as La₂O₃'s is without a hole too.", "r²SCAN": -1.17, "HSE06": -1.12, "PBEsol": -1.23}], "agreement": {"margin": 0.1, "all methods": {"on_each_member's_sign": {"agree": 10, "disagree": 0}, "on_each_pair's_order": {"agree": 37, "disagree": 0, "too_close_to_tell": 8}}, "HSE06 against r²SCAN": {"on_each_member's_sign": {"agree": 10, "disagree": 0}, "on_each_pair's_order": {"agree": 37, "disagree": 0, "too_close_to_tell": 8}, "mean_difference": 0.032, "mean_absolute_difference_as_percent_of_the_mean_size": 5.3, "mean_absolute_difference_in_changes_between_members_as_percent_of_their_mean_size": 9.6}, "PBEsol against r²SCAN": {"on_each_member's_sign": {"agree": 10, "disagree": 0}, "on_each_pair's_order": {"agree": 39, "disagree": 0, "too_close_to_tell": 6}, "mean_difference": -0.055, "mean_absolute_difference_as_percent_of_the_mean_size": 6.6, "mean_absolute_difference_in_changes_between_members_as_percent_of_their_mean_size": 8.0}}}, {"quantity": "shift from the substrate's own line, of a surface atom that the species has changed, in eV", "methods_and_checks": ["Plane-wave PAW DFT in VASP 6.6.1, as the difference of total energies with and without a core hole, corrected on a surface for the hole's periodic images. Each functional takes the same structure, which r²SCAN+rVV10 in our DFT code relaxed, mostly from a learned potential's proposal. Each element's binding energies are tied to one measured line, so the functionals' agreement on their size shows little, and it's their changes between members that test them. The runs have a frozen core, and on our test molecules r²SCAN's 2p shifts of Al, Si, P and S were on average 6 to 7% larger than all-electron PySCF's, by up to 0.6 eV, and some metals' were off by as large a share or more. A small shift whose initial- and final-state parts nearly cancel can be off by a larger one. A member with unlike atoms of an element gives the sort that its note names. Unless the quantity names an element, that atom can be of another element from one member to the next, as the one that binds comes first. Outside metals each face has its own zero, its vacuum level, so a change of binding energy between faces includes that of their potentials, and spectra wouldn't show it as it stands. Members can differ in their site and coverage, and their own records have the known errors."], "members": [{"member": "bare MgO(100)", "note": "2p3/2 of surface Mg bonded to 5 O, and to Cl of the species; its sort is unchecked against measurements", "r²SCAN": 0.26, "HSE06": 0.31, "PBEsol": 0.26}, {"member": "bare anatase TiO₂(101)", "note": "2p3/2 of surface Ti bonded to 5 O, and to Cl of the species; its sort is unchecked against measurements", "r²SCAN": -0.07, "HSE06": -0.16, "PBEsol": -0.06}, {"member": "bare Cu₂O(111)", "note": "2p3/2 of surface Cu bonded to O, and to Cl of the species; its own record has a doubt; its sort is unchecked against measurements", "r²SCAN": 0.27, "HSE06": 0.27, "PBEsol": 0.26}, {"member": "bare wurtzite ZnO(10-10)", "note": "2p3/2 of surface Zn bonded to 3 O, and to Cl of the species; the mean of 1 at 0.30 and 1 at 1.03 in r²SCAN; its sort is unchecked against measurements", "r²SCAN": 0.67, "HSE06": 0.68, "PBEsol": 0.62}, {"member": "bare β-Ga₂O₃(010)", "note": "2p3/2 of surface Ga bonded to 3 O, and to Cl of the species; the mean of 1 at 0.10 and 1 at 0.89 in r²SCAN; its sort is unchecked against measurements", "r²SCAN": 0.5, "HSE06": 0.49, "PBEsol": 0.5}, {"member": "bare bixbyite Y₂O₃(111)", "note": "3d5/2 of surface Y bonded to 5 O, and to Cl of the species; its sort is unchecked against measurements", "r²SCAN": 0.27, "HSE06": 0.27, "PBEsol": 0.24}, {"member": "bare monoclinic ZrO₂(-111)", "note": "3d5/2 of surface Zr bonded to 6 O, and to Cl of the species; its sort is unchecked against measurements", "r²SCAN": -0.04, "HSE06": -0.05, "PBEsol": -0.05}, {"member": "bare bixbyite In₂O₃(111)", "note": "3d5/2 of surface In bonded to 5 O, and to Cl of the species; its sort is unchecked against measurements", "r²SCAN": 0.21, "HSE06": 0.2, "PBEsol": 0.19}, {"member": "bare rutile SnO₂(110)", "note": "3d5/2 of surface Sn bonded to 5 O, and to Cl of the species; its own record has a doubt; its sort is unchecked against measurements. Its energy was slow to settle, probably as electrons drifted into a level that the hole pulls down, so every functional's value may include some or all of that transfer.", "HSE06": 0.2, "PBEsol": 0.21}, {"member": "bare hexagonal La₂O₃(0001)", "note": "1s of surface O bonded to 3 La, and to Si of the species; its own record has a doubt; its sort is unchecked against measurements. Its energy was slow to settle, as La₂O₃'s is without a hole too.", "r²SCAN": 2.09, "HSE06": 2.16, "PBEsol": 1.88}]}]}